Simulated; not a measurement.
{"formula": "MgPd4Ag3", "space_group": "I4/mmm", "property": "relaxed structure and formation energy", "method": {"name": "r²SCAN", "program": "dft", "known_error": "On alloys and other crystals with few anions or none in our tests, it missed measured formation enthalpies by 0.05 eV per atom and volumes by 1.5% on average. Its competing phases and elements may have used any of our builds. Put on one zero, their energies agreed within 0.13 meV per atom in nine of ten, but about one magnetic run in fifty ended in another state."}, "notes": ["A learned potential took the relaxation's first steps, and DFT finished it. No distortion of lower symmetry was looked for, except any that an order of spins or orbitals brings, so the crystal may be unstable against one.", "The hull is built from a list of measured and predicted phases of these elements, in the same method. Most of those were relaxed by a learned potential and then loosely by DFT, which in a few left the potential's cell as it was.", "In our tests the cohesive energies of 22 transition metals missed by 0.4 eV per atom on average, and a compound carries its elements' errors in proportion.", "The states at the Fermi level are averaged over about 0.1 eV.", "A label such as Ag1 counts that element's sites, in the structure's order.", "The formation energy is relative to hcp Mg, fcc Pd (ferromagnetic in r²SCAN, unlike the real metal; the moments lower that metal by about 10 meV per Pd atom) and fcc Ag.", "Our list of phases has no other structure of this formula, so none was compared."], "values": {"formation_energy_eV_per_atom": -0.254, "energy_above_hull_meV_per_atom": 19, "cohesive_energy_eV_per_atom": 3.59, "band_gap_eV": 0.0, "states_at_fermi_level_per_eV_per_atom": 0.33, "unenhanced_sommerfeld_coefficient_mJ_per_K2_per_mol_of_atoms": 0.77, "density_g_per_cm3": 10.1, "volume_Å3_per_atom": 15.9, "magnetic_order": "none", "dimensions_of_bonding": 3, "is_polar": false, "nearest_neighbours_Å": {"Mg–Pd": 2.76, "Pd–Ag": 2.76}, "neighbours": {"Mg": "8 Pd at 2.76 Å and 4 Ag at 2.90 Å [cuboctahedron]", "Pd": "2 Mg at 2.76 Å, 6 Ag (2 at 2.76 and 4 at 2.82 Å) and 4 Pd at 2.90 Å [cuboctahedron]", "Ag1": "8 Pd at 2.76 Å and 4 Mg at 2.90 Å [cuboctahedron]", "Ag2": "8 Pd at 2.82 Å and 4 Ag at 2.90 Å [cuboctahedron]"}, "lowest_mixture_of_other_formulas": [{"formula": "PdAg3", "space_group": "P4/mmm", "share_of_atoms": 0.5, "formation_energy_eV_per_atom": -0.075, "structure_is_by_analogy": true}, {"formula": "MgPd3", "space_group": "I4/mmm", "share_of_atoms": 0.5, "formation_energy_eV_per_atom": -0.471, "structure_is_from": "the Materials Project"}], "energy_above_that_mixture_meV_per_atom": 19}, "structure": {"cell": {"a": 4.098, "c": 15.148}, "sites": [["Mg", "2a", 0, 0, 0], ["Pd", "8g", 0, 0.5, 0.1221], ["Ag", "2b", 0, 0, 0.5], ["Ag", "4e", 0, 0, 0.2501]], "relaxed_in": "r²SCAN", "before_relaxation": {"source": "a calculated one from the Alexandria database", "space_group": "I4/mmm", "cell": {"a": 4.097, "c": 15.612}, "sites": [["Mg", "2a", 0, 0, 0], ["Pd", "8g", 0, 0.5, 0.1221], ["Ag", "2b", 0, 0, 0.5], ["Ag", "4e", 0, 0, 0.2501]]}}, "notes_on_the_results": {"notes": ["No lower state came from starting with parallel spins."]}, "run_times": {"relaxation_and_ground_state": ["The learned potential PET-MAD, first guess at the structure, which DFT may not use (8 atoms): 15 s on 4 vCPUs (AMD EPYC).", "r²SCAN single point, 5 runs (8 atoms): from 7 s (64 k-points, spin-polarised) to 15 s (800 k-points) on 4 vCPUs (AMD EPYC), summing to 50 s.", "r²SCAN relaxation (8 atoms, 400 k-points, 6 steps): 18 s on 4 vCPUs (AMD EPYC).", "r²SCAN relaxation (8 atoms, 800 k-points, 5 steps): 11 s on 16 vCPUs (AMD EPYC).", "r²SCAN single point with band energies (8 atoms, 400 k-points, bands at 172 k-points): 24 s on 4 vCPUs (AMD EPYC).", "Together these used 10 vCPU-minutes."]}}